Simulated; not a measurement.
{"formula": "Ag2ZnIn2S5", "space_group": "Cm", "property": "point defect", "of": {"defect": "Yb on Ag's site", "site": ["Ag", "2a", 0, 0, 0]}, "method": {"name": "r²SCAN supercell at one k-point, searched from several starting structures in PBEsol, corrected for its size, and set against HSE06's band edges", "program": "VASP 6.6.1, with our DFT code for the band edges and the permittivity, and pydefect 0.10.1 for the correction", "known_error": "Levels of a 4f shell weren't checked against measurement, but in r²SCAN Eu's lay 1.1 and 2.9 eV nearer the valence band, in two crystals, than an empirical model of spectra puts them; formation energies were 0.5 eV off for Schottky and Frenkel pairs, nearly all in halides, and a like calculation of neutral oxygen vacancies was 0.8 eV off."}, "notes": ["Where Yb has a partly filled d or f shell, its levels are less sure, since r²SCAN misplaces such a shell. Spin–orbit coupling is left out, though it is strong in the f shell of Yb.", "The remaining notes are on the crystal's structure and ground state.", "r²SCAN puts Cu's and Ag's filled d levels too high, so such a compound's gap is typically 0.6 to 1.1 eV too narrow, and can close."], "caution": "Some of these results are doubtful; see the notes after them.", "values": {"host_band_gap_eV": 1.24, "stable_charges": [2, 1, 0], "further_charges_may_be_stable": true, "transition_levels": [{"charges": "+2/+1", "above_valence_band_eV": 0.31, "below_conduction_band_eV": 0.93}, {"charges": "+1/0", "above_valence_band_eV": null, "below_conduction_band_eV": null}], "formation_energy_with_fermi_level_at_valence_band_top_eV": {"+2": -0.17, "+1": 0.14, "0": null}, "formation_energy_with_fermi_level_in_mid_gap_eV": 0.76, "growth_for_these_energies": {"favours_the_defect": "most", "chemical_potentials_from_elements_at_0_K_eV": {"Yb": -4.27, "Ag": 0.0}, "in_equilibrium_with": ["the phases into which the crystal would decompose, in its place", "elemental Ag", "solid AgInS₂ from the Materials Project", "solid Yb₈S₁₁ (structure by analogy)", "solid AgIn₅S₈ from the Materials Project"]}, "unpaired_electrons": {"+2": 1, "+1": 0}, "capture_of_a_carrier": {"charge_before": 2, "captures": "electron", "zero_phonon_line_eV": 0.93, "relaxation_energy_eV": 0.11, "mean_phonon_energy_meV": null, "huang_rhys_factor": null, "classical_barrier_to_nonradiative_capture_eV": null, "emission_peak_if_radiative_eV": 0.82, "emission_width_at_300_K_eV": 0.18}}, "structure": {"cell": {"a": 20.972, "b": 3.984, "c": 5.849, "beta": 106.12}, "sites": [["Ag", "2a", 0, 0, 0], ["Ag", "2a", 0.2118, 0, 0.206], ["Zn", "2a", 0.4117, 0, 0.4127], ["In", "2a", 0.6032, 0, 0.6118], ["In", "2a", 0.8092, 0, 0.8003], ["S", "2a", 0.1066, 0, 0.8678], ["S", "2a", 0.3167, 0, 0.067], ["S", "2a", 0.5033, 0, 0.2746], ["S", "2a", 0.7061, 0, 0.4747], ["S", "2a", 0.903, 0, 0.6209]], "relaxed_in": "r²SCAN", "starting_structure": "a calculated one, made by putting other elements into a structure from the Materials Project or the Crystallography Open Database and relaxing it with the learned potential PET-OMat"}, "ground_state": {"method": "r²SCAN", "program": "our DFT code", "energy_above_hull_meV_per_atom": 21, "magnetic_order": "none"}, "notes_on_the_results": {"notes": ["Charges from +2 to −1 were calculated, in a supercell of 50 atoms whose images lie 9.9 Å apart. There, at one mean-value k-point, away from Γ, VASP relaxed 13 defect structures with PBEsol, and then, with r²SCAN, the best at each charge that the defect held. A relaxation stops, often at its first step in the second functional, once it is predicted to gain under 4 meV more in the first or 8 meV in the second, and that gain is counted. One that runs out of steps may have up to 50 meV left. The size correction (after Kumagai and Oba) uses a static permittivity of 9.2 to 10.2 by axis. Of two sites it is on the one that is lowest at a charge of +1, by 0.28 eV in PBEsol. Its other charges were started only there, and on another site its levels may differ.", "Aligned by the mean electrostatic potential, HSE06's valence-band top lies 0.47 eV below r²SCAN's, and its conduction-band bottom 0.18 eV above r²SCAN's, whose gap is 0.60 eV with the supercell's settings. Unless it is said below, a deep level stays put while those edges move, so its depth changes by that edge's shift.", "The level (+1/0) isn't settled: at a charge of 0, not every starting structure settled in the search for a distortion that traps its electron. It isn't known whether the defect can turn negative.", "At a charge of +1, it has 4 S at 2.64 to 2.70 Å, where Ag had 4 S at 2.55 Å. At a charge of +2, with one unpaired electron and 56% of the atoms' spin on one Yb, it has 4 S at 2.59 to 2.67 Å, where Ag had 4 S at 2.55 Å.", "These energies put the crystal 21 meV per atom above its competing phases of other formulas, which is within the functional's error, so it is taken as level with them, which narrows the chemical potentials' range or fixes them.", "At a charge of +2 the defect can capture an electron from the conduction-band bottom, which frees 0.93 eV. The atoms then move, by 1.2 amu^½ Å in mass-weighted distance, and give 0.11 eV to phonons, so the emission peaks at 0.82 eV. Of that relaxation, 0.06 eV is the correction for the cell's size, mostly for the ions' polarisation beyond it. The motion and its forces are only those within the cell. They relax too little within the cell for the phonons' energy to be told from noise, but by a classical estimate the band is 0.18 eV wide at half its height at 300 K. As it came, that energy is 32 meV, for a Huang–Rhys factor of 3.6, which is only for information. The two states' parabolas cross 1.5 eV up, which is the classical barrier to capture without light. Any error in HSE06's gap passes into these energies. This isn't the light of a transition within Yb's own d or f shells, which wasn't calculated. With so little relaxation the barrier can't be told from noise either. In our tests in GaN, this method's emission peaks were 0.15 to 0.9 eV too low.", "These further numbers aren't settled. With a calculated band mass of 0.16 free-electron masses, a hydrogen-like model would bind the electron at a charge of 0 by roughly 0.023 eV.", "These numbers aren't settled, and are only for information. With the Fermi level at the valence-band top, the formation energy came out at 1.36 eV or less at a charge of 0. A bound isn't a run's energy, but that of the next charge with a weakly bound carrier added.", "With the Fermi level at the valence-band top, the formation energy is 4.18 eV at a charge of −1. By these runs that charge is never stable, and in a larger cell the defect may not keep it.", "With the Fermi level less than 0.09 eV above the valence-band top its energy is below zero, so it would form until it had pushed the Fermi level back.", "The level (+2/+1) lies inside r²SCAN's own valence band, and would leave the gap if it moved with that edge to HSE06's. Only the nearest neighbours are listed, so longer bonds may be left out."]}, "run_times": {"this_property": ["Our DFT code, r²SCAN single point (10 atoms, 40 k-points): 11 s on 4 vCPUs (Intel Xeon Platinum 8259CL).", "Our DFT code, HSE06 single point (10 atoms, 100 k-points): 4.2 min on 16 vCPUs (AMD EPYC).", "Our DFT code, r²SCAN single point with band energies (10 atoms, 100 k-points, bands at 4 k-points): 17 s on 4 vCPUs (AMD EPYC).", "Our DFT code, r²SCAN DFPT Γ-point phonons, permittivity and Born charges with their ground state (10 atoms, 160 k-points, further k-points of its own for the field's response): 12 min on 4 vCPUs (Intel Xeon Platinum 8124M).", "pydefect, finite-size charge corrections, 16 runs: 2 to 3 s each on 4 vCPUs (AMD EPYC), summing to 39 s.", "Its runs, timed or not, include those on the perfect crystal, and any on an element, but not those behind its hull of competing phases."]}}